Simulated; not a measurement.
{"formula": "YCuAs2", "space_group": "I4/mmm", "property": "relaxed structure and formation energy", "method": {"name": "r²SCAN", "program": "dft", "known_error": "On compounds other than oxides and halides in our tests, it missed measured formation enthalpies by 0.06 eV per atom and volumes by 1.6% on average. Its competing phases and elements may have used any of our builds. Put on one zero, their energies agreed within 0.13 meV per atom in nine of ten, but about one magnetic run in fifty ended in another state."}, "notes": ["A learned potential took the relaxation's first steps, and DFT finished it. No distortion of lower symmetry was looked for, except any that an order of spins or orbitals brings, so the crystal may be unstable against one.", "The hull is built from a list of measured and predicted phases of these elements, in the same method. Most of those were relaxed by a learned potential and then loosely by DFT, which in a few left the potential's cell as it was.", "In our tests the cohesive energies of 22 transition metals missed by 0.4 eV per atom on average, and a compound carries its elements' errors in proportion.", "The states at the Fermi level are averaged over about 0.1 eV.", "A label such as As1 counts that element's sites, in the structure's order.", "The formation energy is relative to hcp Y (ferromagnetic in r²SCAN, unlike the real metal; the moments lower that metal by about 40 meV per Y atom), fcc Cu and black As (not its usual form)."], "values": {"formation_energy_eV_per_atom": -0.916, "energy_above_hull_meV_per_atom": 17, "cohesive_energy_eV_per_atom": 4.36, "band_gap_eV": 0.0, "states_at_fermi_level_per_eV_per_atom": 0.19, "unenhanced_sommerfeld_coefficient_mJ_per_K2_per_mol_of_atoms": 0.44, "density_g_per_cm3": 6.69, "volume_Å3_per_atom": 18.75, "magnetic_order": "none", "dimensions_of_bonding": 3, "is_polar": false, "nearest_neighbours_Å": {"Cu–As": 2.49, "As–As": 2.74, "Y–As": 2.94}, "neighbours": {"Y": "8 As (4 at 2.94 and 4 at 3.05 Å) and 4 Cu at 3.27 Å", "Cu": "4 As at 2.49 Å, 4 Cu at 2.74 Å and 4 Y at 3.27 Å [CuAs₄ tetrahedron, angles 102 to 113°]", "As1": "4 As at 2.74 Å and 4 Y at 3.05 Å", "As2": "4 Cu at 2.49 Å and 4 Y at 2.94 Å"}, "shortest_distances_of_other_pairs_Å": {"Y–Y": 3.88}, "lowest_mixture_of_other_formulas": [{"formula": "YAs", "space_group": "Fm-3m", "share_of_atoms": 0.5, "formation_energy_eV_per_atom": -1.816, "structure_is_from": "the Materials Project"}, {"formula": "CuAs10", "space_group": "P-1", "share_of_atoms": 0.275, "formation_energy_eV_per_atom": -0.011, "structure_is_by_analogy": true}, {"formula": "Cu", "share_of_atoms": 0.225}], "energy_above_that_mixture_meV_per_atom": -5}, "measured": ["Measured on YCuAs2 (P4/nmm): volume 18.67 Å³/atom (293 K, diffraction)."], "structure": {"cell": {"a": 3.88, "c": 19.921}, "sites": [["Y", "4e", 0, 0, 0.1182], ["Cu", "4d", 0, 0.5, 0.25], ["As", "4c", 0, 0.5, 0], ["As", "4e", 0, 0, 0.3285]], "relaxed_in": "r²SCAN", "before_relaxation": {"source": "a calculated one from the Alexandria database", "space_group": "I4/mmm", "cell": {"a": 3.917, "c": 19.87}, "sites": [["Y", "4e", 0, 0, 0.118], ["Cu", "4d", 0, 0.5, 0.25], ["As", "4c", 0, 0.5, 0], ["As", "4e", 0, 0, 0.3297]]}}, "notes_on_the_results": {"notes": ["Through its 8 As, Y shares faces with 5 Y, edges with 4 Cu, and corners with 8 Y and 8 Cu. Through its 4 As, Cu shares edges with 4 Y and 4 Cu, and corners with 8 Y and 4 Cu (Cu–As–Cu 102°).", "The crystal lies 17 meV per atom above another structure of this formula, a measured one (COD 8100824) in space group P4/nmm. That structure has a formation energy of −0.933 eV per atom and 18.7 Å³ per atom, and is listed with 8 atoms in its primitive cell. On its own mesh of k-points, that structure's gap is zero in r²SCAN.", "No lower state came from starting with parallel spins.", "Its electrons could fill whole bands, but these overlap the next by at least 0.92 eV."]}, "run_times": {"relaxation_and_ground_state": ["The learned potential PET-MAD, first guess at the structure, which DFT may not use (8 atoms): 10 s on 4 vCPUs (AMD EPYC).", "r²SCAN single point, 5 runs (8 atoms): from 9 s (243 k-points, light settings) to 16 s (675 k-points) on 4 vCPUs (AMD EPYC), summing to 62 s.", "r²SCAN relaxation (8 atoms, 256 k-points, 5 steps): 18 s on 4 vCPUs (AMD EPYC).", "r²SCAN single point with band energies (8 atoms, 288 k-points, bands at 157 k-points): 24 s on 4 vCPUs (AMD EPYC).", "Together these used 7.6 vCPU-minutes."]}}